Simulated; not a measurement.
{"formula": "BaCu2GeS4", "space_group": "P3_121", "property": "point defect", "of": {"defect": "Ba on Cu's site"}, "method": {"name": "r²SCAN supercell at one k-point, searched from several starting structures in PBEsol, corrected for its size, and set against HSE06's band edges", "program": "VASP 6.6.1, with our DFT code for the band edges and the permittivity, and pydefect 0.10.1 for the correction"}, "notes": ["Charges from +1 to −1 were calculated, in a supercell of 72 atoms whose images lie 10.8 Å apart. There, at one mean-value k-point, away from Γ, VASP relaxed 13 defect structures with PBEsol, and then, with r²SCAN, the best at each charge that the defect held. A relaxation stops, often at its first step in the second functional, once it is predicted to gain under 4 meV more in the first or 8 meV in the second, and that gain is counted. One that runs out of steps may have up to 50 meV left. The size correction (after Kumagai and Oba) uses a static permittivity of 10.3 to 10.4 by axis.", "The remaining notes are on the crystal's structure and ground state.", "A measured crystal that otherwise matches it is reported with a distortion to a lower symmetry, which the calculated one lacks.", "r²SCAN puts Cu's and Ag's filled d levels too high, so such a compound's gap is typically 0.6 to 1.1 eV too narrow, and can close."], "caution": "Some of these results are doubtful; see the notes after them.", "values": {"host_band_gap_eV": 2.39, "stable_charges": [1, -1], "further_charges_may_be_stable": true, "transition_levels": [{"charges": "+1/-1", "above_valence_band_eV": 1.79, "below_conduction_band_eV": 0.59}], "formation_energy_with_fermi_level_at_valence_band_top_eV": {"+1": 1.41, "0": 3.29, "-1": 5.0}, "formation_energy_with_fermi_level_in_mid_gap_eV": 2.61, "growth_for_these_energies": {"favours_the_defect": "most", "chemical_potentials_from_elements_at_0_K_eV": {"Ba": -4.27, "Cu": 0.0}, "in_equilibrium_with": ["elemental Cu", "solid Ba₂GeS₄ (structure by analogy)"]}, "opposite_growth": {"chemical_potentials_from_elements_at_0_K_eV": {"Ba": -4.32, "Cu": 0.0}, "in_equilibrium_with": ["solid Cu₃GeS₄ from Alexandria"], "adds_to_formation_energy_eV": 0.05}, "capture_of_a_carrier": {"charge_before": -1, "captures": "hole", "zero_phonon_line_eV": 1.71, "relaxation_energy_eV": 0.49, "mean_phonon_energy_meV": 21, "huang_rhys_factor": 23.6, "classical_barrier_to_nonradiative_capture_eV": 0.76, "emission_peak_if_radiative_eV": 1.22, "emission_width_at_300_K_eV": 0.38}}, "structure": {"cell": {"a": 6.229, "c": 15.446}, "sites": [["Ba", "3a", 0.4318, 0, "1/3"], ["Cu", "6c", 0.0684, 0.4218, 0.4221], ["Ge", "3b", 0.2886, 0, "5/6"], ["S", "6c", 0.0461, 0.5306, 0.0528], ["S", "6c", 0.0944, 0.7632, 0.498]], "relaxed_in": "r²SCAN", "starting_structure": "a measured one from the Crystallography Open Database"}, "ground_state": {"method": "r²SCAN", "program": "our DFT code", "energy_above_hull_meV_per_atom": 0, "magnetic_order": "none"}, "notes_on_the_results": {"notes": ["Aligned by the mean electrostatic potential, HSE06's valence-band top lies 0.67 eV below r²SCAN's, and its conduction-band bottom 0.24 eV above r²SCAN's, whose gap is 1.48 eV with the supercell's settings. Unless it is said below, a deep level stays put while those edges move, so its depth changes by that edge's shift.", "The level (+1/−1) takes more than one electron at once, but there the charge 0 lies 0.08 eV higher, so near that a negative U isn't shown.", "At a charge of +1, it has 7 S at 2.99 to 3.50 Å, 2 Ge at 3.34 Å, 1 Ba at 3.41 Å and 1 Cu at 3.42 Å, where Cu had 4 S at 2.33 to 2.39 Å (of which 1 S is now 4.46 Å away), and lies 2.1 Å off the site. At a charge of −1, it has 8 S at 2.97 to 3.59 Å, 1 Cu at 3.29 Å, 1 Ba at 3.39 Å and 2 Ge at 3.47 to 3.52 Å, where Cu had 4 S at 2.33 to 2.39 Å (of which 1 S is now 4.81 Å away), and lies 2.4 Å off the site, and one Ge atom has moved 0.8 Å away from the defect's site.", "At a charge of −1 the defect can capture a hole from the valence-band top, which frees 1.71 eV. The atoms then move, by 5.2 amu^½ Å in mass-weighted distance, and give 0.49 eV to phonons, so the emission peaks at 1.22 eV. Of that relaxation, 0.04 eV is the correction for the cell's size, mostly for the ions' polarisation beyond it. The motion and its forces are only those within the cell. By the forces that set off that motion, the phonons' mean energy is 21 meV, and so the Huang–Rhys factor is 24. That makes the band 0.24 eV wide at half its height in the cold, and 0.38 eV at 300 K. The two states' parabolas cross 0.76 eV up, which is the classical barrier to capture without light. Any error in HSE06's gap passes into these energies. This capture is at the level (0/−1), 1.71 eV above the valence-band top and 0.68 eV below the conduction-band bottom. That isn't among the levels above, since the state at a charge of 0 misses being stable by 0.08 eV where it comes nearest. In that state, with one unpaired electron and 65% of the atoms' spin on one Ge and two S, it has 8 S at 3.01 to 3.63 Å, 1 Cu at 3.33 Å, 1 Ba at 3.39 Å and 2 Ge at 3.40 Å, where Cu had 4 S at 2.33 to 2.39 Å (of which 1 S is now 4.69 Å away), and lies 2.3 Å off the site. Stiff modes rule the phonons' mean energy, so the Huang–Rhys factor is a lower bound. In our tests in GaN, this method's emission peaks were 0.15 to 0.9 eV too low.", "These further numbers aren't settled. At a charge of 0 the search for a trapped electron found one that is bound by 0.56 eV, but only 23% of it lies on its leading atom. The distortion that traps the electron costs 0.60 eV, so that its light would peak at 1.22 eV.", "At a charge of +1 and −1 it has moved so far that it is really an interstitial beside a vacancy. This Ba has its usual valence at a charge of +1, so at −1 the last electrons may be trapped on the host's atoms beside it. Only the nearest neighbours are listed, so longer bonds may be left out.", "The remaining notes are on the crystal's structure and ground state.", "The crystal's relaxation began in space group P3_1 with 24 atoms in the primitive cell, and ended within 0.03 Å of the higher symmetry of space group P3_121."], "on_the_method": {"known_error": "This sort of defect wasn't checked systematically, but donors' levels deeper than 0.1 eV were 0.4 eV from measured ones on average, and anion vacancies' 0.6 eV; formation energies were 0.5 eV off for Schottky and Frenkel pairs, nearly all in halides, and a like calculation of neutral oxygen vacancies was 0.8 eV off."}}, "run_times": {"this_property": ["Our DFT code, r²SCAN single point (24 atoms, 36 k-points): 27 s on 4 vCPUs (Intel Xeon Platinum 8259CL).", "Our DFT code, HSE06 single point with band energies (24 atoms, 36 k-points, bands at 1 k-point): 4.3 min on 16 vCPUs (AMD EPYC).", "Our DFT code, r²SCAN single point with band energies (24 atoms, 50 k-points, bands at 4 k-points): 38 s on 4 vCPUs (Intel Xeon Platinum 8488C).", "Our DFT code, r²SCAN DFPT Γ-point phonons, permittivity and Born charges with their ground state (24 atoms, 50 k-points, further k-points of its own for the field's response): 4.0 min on 16 vCPUs (AMD EPYC).", "pydefect, finite-size charge corrections, 24 runs: 2 to 4 s each on 4 vCPUs, summing to 65 s.", "Its runs, timed or not, include those on the perfect crystal, and any on an element, but not those behind its hull of competing phases."]}}